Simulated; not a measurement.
{"formula": "LaGdO2", "space_group": "R-3m", "property": "magnetic moments under pressure", "method": {"name": "r²SCAN, from cells of slightly less and more volume with the shape and atoms relaxed, at 0 K", "program": "dft", "known_error": "In our tests of r²SCAN on three strongly magnetic metals, the net moment's fall with pressure was within 12% of the measured one in two of them, but three times too small in YFe₂, and in 29 crystals whose d ln m/d ln V was 1 or more, another meta-GGA found no magnetic order in half, and typically differed by a factor of two in the rest."}, "notes": ["The remaining notes are on the crystal's structure and ground state.", "Without a U, r²SCAN can turn an insulating oxide or halide with moments into a metal.", "r²SCAN can choose the wrong magnetic order in a metal."], "values": {"log_moment_slope_with_log_volume": -0.01, "hydrostatic_bulk_modulus_GPa": 121}, "structure": {"cell": {"a": 3.508, "c": 17.949}, "sites": [["La", "3a", 0, 0, 0], ["Gd", "3b", 0, 0, 0.5], ["O", "6c", 0, 0, 0.2347]], "relaxed_in": "r²SCAN", "starting_structure": "a calculated one from the Alexandria database"}, "ground_state": {"method": "r²SCAN", "program": "dft", "energy_above_hull_meV_per_atom": 32, "magnetic_order": "antiferromagnetic"}, "notes_on_the_results": {"notes": ["With 2% less and more volume (steps of 0.02 in ln V), and the shape and atoms relaxed, in the same magnetic order, the pressure changes by +2.60 and −2.23 GPa, which is a bulk modulus of 121 GPa. Each 1% of volume changes a by 0.26% and c by 0.48%.", "The integral of the spin density's size, which is 1.78 μB per atom, changes by +0.01% when squeezed and by −0.01% when stretched, so d ln m/d ln V is −0.01."]}, "run_times": {"this_property": ["r²SCAN relaxation in a fixed cell, 9 runs (8 atoms, 686 k-points, spin-polarised): from 18 s (1 step) to 47 s (3 steps) on 16 vCPUs (AMD EPYC), summing to 4.6 min."]}}